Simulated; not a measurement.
{"formula": "BaSnO3", "space_group": "Pm-3m", "property": "orbital make-up of the electronic states", "method": {"name": "r²SCAN, with Löwdin's projections of the states", "program": "our DFT code", "known_error": "In our tests on 61 crystals, our DFT code and VASP agreed within 0.05 eV on a centre and 1 point on a share nine times in ten, but another choice of orbitals often changes a share by 10 to 60% of itself, and typically moves a centre by 0.1 eV, or by 0.3 for an early metal's d and 0.7 for a metal's p."}, "notes": ["Our DFT code projects the states on free atoms' orbitals, made orthogonal by Löwdin's method, and our own script averages over energy, so counts and shares are approximate.", "A shell's centre is the mean energy of the middle 80% of its filled states, over all its element's atoms, and its marks are the means around their 10% and 90% points. Its count includes its share of the bonds, so a formally empty shell has one too.", "What a shell has below the lowest energy that is counted, as in the 2s bands of N, O and F, is left out, so its count can be short.", "Energies are from the valence-band top, and states are counted down to −12 eV, or −17 for Ba 5p and Sn 5s. A shell may have gaps between its marks, so its centre is a mean and needn't be a level. Weight in a distant band can pull a mark far out, and the centre too.", "The shares of the highest filled and the lowest empty state are means over any states that are degenerate with them. Those within 0.3 eV can differ, since a flatter band nearby can outweigh that state.", "The rest of the states lies in shells that aren't named, such as most elements' outer s, or in no orbital, as between the atoms. Most metals' empty p shells aren't projected on, so their neighbours' counts and shares take in part of that weight.", "The empty d shell of Ba is projected on for the shares, and not for the counts.", "The d shell of Ba is wide enough to take in part of the neighbours' states, so its weight in the filled states can be too high.", "These states are calculated without spin–orbit coupling, which would split Ba 5p and Sn 5p.", "The remaining notes are on the crystal's structure and ground state.", "The gap of an oxide of Zn, Cd, In or tetravalent Sn in r²SCAN is often half the real one."], "structure": {"cell": {"a": 4.131}, "sites": [["Ba", "1a", 0, 0, 0], ["Sn", "1b", 0.5, 0.5, 0.5], ["O", "3c", 0, 0.5, 0.5]], "relaxed_in": "r²SCAN", "starting_structure": "a measured one from the Crystallography Open Database"}, "values": {"filled_shells": {"Ba 5p": {"electrons_per_atom": 5.9, "centre_eV": -10.25, "lower_mark_eV": -10.5, "upper_mark_eV": -9.2}, "Sn 5s": {"electrons_per_atom": 0.6, "centre_eV": -6.68, "lower_mark_eV": -9.0, "upper_mark_eV": -4.4}, "Sn 5p": {"electrons_per_atom": 0.9, "centre_eV": -3.88, "lower_mark_eV": -7.0, "upper_mark_eV": -1.7}, "O 2p": {"electrons_per_atom": 5.2, "centre_eV": -1.69, "lower_mark_eV": -5.0, "upper_mark_eV": -0.4}}, "shares_within_0.3_eV_of_the_valence_band_top_percent": {"O 2p": 97, "Ba 5d": 2, "the rest": 1}, "shares_within_0.3_eV_of_the_conduction_band_bottom_percent": {"Sn 5s": 64, "O 2p": 6, "Sn 5p": 1, "the rest": 30}, "shares_of_the_highest_filled_state_percent": {"O 2p": 99, "the rest": 1}, "shares_of_the_lowest_empty_state_percent": {"Sn 5s": 67, "the rest": 33}}, "ground_state": {"method": "r²SCAN", "program": "our DFT code", "energy_above_hull_meV_per_atom": 0, "magnetic_order": "none"}, "notes_on_the_results": {"notes": ["The highest energy at which Ba 5p holds most of the states is −9.99 eV, and the next band begins 1.25 eV above that."]}, "run_times": {"this_property": ["Our DFT code, r²SCAN single point with density of states, 2 runs (5 atoms, 6×6×6 k-mesh, 14×14×14 k-mesh for the density of states): 8 to 10 s each on 4 vCPUs (Intel Xeon).", "Of these, the runs added for the analysis of the shells used 40 vCPU-seconds.", "Of these, the runs added for the analysis of the band edges used 32 vCPU-seconds."]}}